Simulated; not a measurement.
{"formula": "Ti2Ni2In", "space_group": "P4_2/mnm", "property": "orbital make-up of the electronic states", "method": {"name": "r²SCAN, with Löwdin's projections of the states", "program": "our DFT code", "known_error": "In our tests on 61 crystals, our DFT code and VASP agreed within 0.05 eV on a centre and 1 point on a share nine times in ten, but another choice of orbitals often changes a share by 10 to 60% of itself, and typically moves a centre by 0.1 eV, or by 0.3 for an early metal's d and 0.7 for a metal's p."}, "notes": ["Our DFT code projects the states on free atoms' orbitals, made orthogonal by Löwdin's method, and our own script averages over energy, so counts and shares are approximate.", "A shell's centre is the mean energy of the middle 80% of its filled states, over all its element's atoms, and its marks are the means around their 10% and 90% points. Its count includes its share of the bonds, so a formally empty shell has one too.", "Energies are from the Fermi level, and states are counted down to −12 eV, or −17 for Ti 3d, In 5s and In 5p. A shell may have gaps between its marks, so its centre is a mean and needn't be a level. Weight in a distant band can pull a mark far out, and the centre too.", "Densities of states are of both spins, and are converged to about 5%, except beside narrow peaks and in dips. Those at the Fermi level are averaged over about 0.1 eV, so beside a steep edge they take in its tail.", "The rest of the states lies in shells that aren't named, such as most elements' outer s, or in no orbital, as between the atoms. Most metals' empty p shells aren't projected on, so their neighbours' counts and shares take in part of that weight.", "These states are calculated without spin–orbit coupling, which would split In 5p."], "values": {"filled_shells": {"Ti 3d": {"electrons_per_atom": 2.9, "centre_eV": -1.96, "lower_mark_eV": -4.1, "upper_mark_eV": -0.3}, "Ni 3d": {"electrons_per_atom": 8.8, "centre_eV": -2.3, "lower_mark_eV": -3.4, "upper_mark_eV": -1.2}, "In 5s": {"electrons_per_atom": 1.2, "centre_eV": -6.47, "lower_mark_eV": -8.5, "upper_mark_eV": -2.6}, "In 5p": {"electrons_per_atom": 2.7, "centre_eV": -3.14, "lower_mark_eV": -6.3, "upper_mark_eV": -0.6}}, "states_at_the_fermi_level_per_eV_per_atom": 0.63, "mean_states_per_eV_per_atom_in_ranges_from_the_fermi_level": {"−1.5 to 0 eV": 0.91, "−0.3 to 0 eV": 0.78, "0 to 0.3 eV": 0.52, "0 to 1.5 eV": 0.88}, "shares_at_the_fermi_level_percent": {"Ti 3d": 55, "Ni 3d": 21, "In 5p": 10, "In 5s": 1, "the rest": 13}, "states_at_the_fermi_level_per_eV_per_atom_of_its_element": {"Ti 3d": 0.87, "Ni 3d": 0.33, "In 5s": 0.02, "In 5p": 0.3}}, "structure": {"cell": {"a": 6.89, "c": 6.202}, "sites": [["Ti", "4f", 0.1517, 0.1517, 0], ["Ti", "4g", 0.324, 0.676, 0], ["Ni", "8j", 0.3733, 0.3733, 0.2185], ["In", "4d", 0, 0.5, 0.25]], "relaxed_in": "r²SCAN", "starting_structure": "a calculated one from the Materials Project"}, "ground_state": {"method": "r²SCAN", "program": "our DFT code", "energy_above_hull_meV_per_atom": 0, "magnetic_order": "none"}, "notes_on_the_results": {"notes": ["Within 1.5 eV of the Fermi level the density of states, per eV and atom and averaged over about 0.1 eV, is highest (1.73) at +1.45 eV. Within 1.5 eV of the Fermi level it is lowest (0.51) at +0.20 eV."]}, "run_times": {"this_property": ["Our DFT code, r²SCAN single point with density of states (20 atoms, 150 k-points, 1,100-point k-mesh for the density of states): 44 s on 16 vCPUs (AMD EPYC)."]}}